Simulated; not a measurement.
{"formula": "SrAu2SiSe4", "space_group": "I222", "property": "orbital make-up of the electronic states", "method": {"name": "r²SCAN+rVV10, with Löwdin's projections of the states", "program": "our DFT code", "known_error": "In our tests on 61 crystals, our DFT code and VASP agreed within 0.05 eV on a centre and 1 point on a share nine times in ten, but another choice of orbitals often changes a share by 10 to 60% of itself, and typically moves a centre by 0.1 eV, or by 0.3 for an early metal's d and 0.7 for a metal's p."}, "notes": ["Our DFT code projects the states on free atoms' orbitals, made orthogonal by Löwdin's method, and our own script averages over energy, so counts and shares are approximate.", "A shell's centre is the mean energy of the middle 80% of its filled states, over all its element's atoms, and its marks are the means around their 10% and 90% points. Its count includes its share of the bonds, so a formally empty shell has one too.", "Energies are from the valence-band top, and states are counted down to −12 eV, or −17 for Si 3p and Se 4p. A shell may have gaps between its marks, so its centre is a mean and needn't be a level. Weight in a distant band can pull a mark far out, and the centre too.", "The shares of the highest filled and the lowest empty state are means over any states that are degenerate with them. Those within 0.3 eV can differ, since a flatter band nearby can outweigh that state.", "The empty d shell of Sr is projected on for the shares, and not for the counts.", "The d shell of Sr is wide enough to take in part of the neighbours' states, so its weight in the filled states can be too high.", "These states are calculated without spin–orbit coupling, which would split Au 5d and Se 4p."], "caution": "Some of these results are doubtful; see the notes after them.", "structure": {"cell": {"a": 6.576, "b": 7.699, "c": 8.185}, "sites": [["Sr", "2a", 0, 0, 0], ["Au", "4h", 0.5, 0.3099, 0], ["Si", "2d", 0, 0.5, 0], ["Se", "8k", 0.1938, 0.3285, 0.1693]], "relaxed_in": "r²SCAN+rVV10", "starting_structure": "a calculated one, made by putting other elements into a structure from the Materials Project or the Crystallography Open Database and relaxing it with the learned potential PET-OMat"}, "values": {"filled_shells": {"Au 5d": {"electrons_per_atom": 9.7, "centre_eV": -3.63, "lower_mark_eV": -5.3, "upper_mark_eV": -2.0}, "Si 3p": {"electrons_per_atom": 2.3, "centre_eV": null, "lower_mark_eV": null, "upper_mark_eV": -2.8}, "Se 4p": {"electrons_per_atom": 4.7, "centre_eV": -3.52, "lower_mark_eV": -6.4, "upper_mark_eV": -1.5}}, "shares_within_0.3_eV_of_the_valence_band_top_percent": {"Se 4p": 39, "Au 5d": 26, "Si 3p": 2, "Sr 4d": 1, "the rest": 32}, "shares_within_0.3_eV_of_the_conduction_band_bottom_percent": {"Sr 4d": 29, "Se 4p": 14, "Au 5d": 6, "the rest": 51}, "shares_of_the_highest_filled_state_percent": {"Se 4p": 36, "Au 5d": 25, "Si 3p": 1, "the rest": 37}, "shares_of_the_lowest_empty_state_percent": {"Sr 4d": 29, "Se 4p": 11, "Au 5d": 7, "the rest": 53}}, "ground_state": {"method": "r²SCAN+rVV10", "program": "our DFT code", "energy_above_hull_meV_per_atom": 49, "magnetic_order": "none"}, "notes_on_the_results": {"notes": ["Part of Si 3p lies far down, among the s bands, which pull its lower mark down to −13.9 eV, and can pull its centre too, which comes out at −6.89 eV, so neither is given as a value.", "The rest of the states lies in shells that aren't named, such as most elements' outer s, or in no orbital, as between the atoms. At the conduction-band bottom it is so large that the named shells are a poor description. Most metals' empty p shells aren't projected on, so their neighbours' counts and shares take in part of that weight.", "The remaining notes are on the crystal's structure and ground state.", "At its size, the gap in r²SCAN+rVV10 is typically 20 to 40% too narrow, by our tests, and can be under half the real one."]}, "run_times": {"this_property": ["Our DFT code, r²SCAN+rVV10 single point with density of states, 2 runs (8 atoms, 6×6×6 k-mesh, 11×11×11 k-mesh for the density of states): 42 to 45 s each on 16 vCPUs (AMD EPYC).", "Of these, the runs added for the analysis of the shells (methods run: r²SCAN+rVV10) used 11 vCPU-minutes.", "Of these, the runs added for the analysis of the band edges (methods run: r²SCAN+rVV10) used 12 vCPU-minutes.", "A calculation may also rest on runs that weren't added for it."]}}